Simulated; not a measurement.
{"material": "amorphous Mg₀.₆Zr₀.₄O₁.₄ on Ge₇Sn", "family": "amorphous insulators on silicon, germanium and other cubic channels", "design": {"channel": "Ge7Sn", "host": "Mg", "guest": "Zr", "share": 0.4, "nitrogen": 0}, "what": "one cell of amorphous Mg₀.₆Zr₀.₄O₁.₄", "formula": "Mg28Zr19O66", "method": "Quenched from the melt with the learned potential PET-MAD, which also gave the vibrations, and relaxed with its cell in r²SCAN (our DFT code). The gap with vibrations is from one snapshot, so its difference from the gap at rest is noisy. A gap is at Γ. It passes over one filled level for every 20 anions, and up to as many empty ones that are spread over fewer than ten atoms. The optical permittivity is from r²SCAN in VASP.", "check_against_measurements": {"summary": "This method failed its check, against internal photoemission from one group on 12 channels and photoemission from seven groups on silicon. Between channels, a change in the insulator's conduction edge over the channel's valence edge was 0.68 eV off (root mean square), where 0.5 was allowed and predicting no change gives 0.70. A change of insulator was 0.69 eV off for electrons, against 0.64, and 0.87 for holes, against 0.92. Without silica, both were about twice as far off as predicting no change. Against internal photoemission, the conduction edges of insulators other than silica lay 0.5 eV too low on silicon, on average, and 0.5 eV too high on germanium. Barriers for holes were 0.7 eV too high on average, and Al₂O₃'s and HfO₂'s on silicon 0.9 to 2.3 eV too high. Nine of the alloy channels weren't compared, SiGe among them. The channel's gap, which the barrier for electrons subtracts, is unchecked, as are the density, the permittivity and the bonds.", "properties": {}}, "caveats": ["By our own rule, a cell is partly crystallised if its cations' strongest Bragg peak is over half a perfect crystal's. Glassy ones have 0.15 to 0.4 of it, and some lie between.", "The hybrid's gaps of these glasses can miss those of real films by about 2 eV either way. Silica's is 9.9 eV against a measured 8.9 (Afanas'ev and Stesmans, 2000)."], "quench_ps": 14.1, "partly_crystallised": false, "density_g_cm3": 4.186, "optical_permittivity_zz": 3.728, "gap_ev": {"r2scan": 4.204, "hse06": 5.212, "dielectric_dependent_pbe0": 6.122, "dielectric_dependent_pbe0_with_vibrations": 5.92}, "cations": {"Mg": {"anions_around": 4.679, "median_bond_angstrom": 2.037}, "Zr": {"anions_around": 6.421, "median_bond_angstrom": 2.132}}, "largest_force_left_ev_angstrom": 0.029, "structure_from_learned_potential": {"lattice_angstrom": [[11.154, 0.0, 0.0], [0.0, 11.154, 0.0], [0.0, 0.0, 11.154]], "sites_fractional": [["O", 0.8807, 0.0858, 0.3009], ["O", 0.6217, 0.7373, 0.8091], ["Zr", 0.5131, 0.6613, 0.4916], ["Mg", 0.3741, 0.0399, 0.0444], ["Mg", 0.3079, 0.7625, 0.6584], ["O", 0.5392, 0.0755, 0.1013], ["O", 0.6438, 0.6225, 0.3297], ["Mg", 0.4907, 0.9761, 0.5931], ["Mg", 0.0707, 0.8725, 0.4363], ["O", 0.7915, 0.1825, 0.8894], ["Mg", 0.1757, 0.1553, 0.9548], ["O", 0.3149, 0.6171, 0.5671], ["O", 0.6499, 0.34, 0.443], ["Mg", 0.2572, 0.1022, 0.3835], ["Mg", 0.5379, 0.4455, 0.3067], ["Mg", 0.3912, 0.3787, 0.9487], ["Zr", 0.0733, 0.9983, 0.6669], ["O", 0.9472, 0.9711, 0.5246], ["Mg", 0.2229, 0.9066, 0.8845], ["O", 0.8691, 0.4238, 0.9726], ["O", 0.4935, 0.2266, 0.2906], ["O", 0.699, 0.7287, 0.5322], ["Zr", 0.8374, 0.4692, 0.1515], ["Mg", 0.5206, 0.213, 0.7991], ["O", 0.8819, 0.0101, 0.0537], ["O", 0.4212, 0.5746, 0.361], ["O", 0.905, 0.3435, 0.7125], ["Mg", 0.7327, 0.3461, 0.8787], ["O", 0.0209, 0.8404, 0.1849], ["O", 0.5085, 0.8405, 0.2871], ["O", 0.461, 0.8094, 0.5955], ["O", 0.6549, 0.0929, 0.3908], ["Zr", 0.7596, 0.0864, 0.7327], ["O", 0.2341, 0.7284, 0.1176], ["O", 0.2091, 0.067, 0.7896], ["Zr", 0.7612, 0.2395, 0.3238], ["Mg", 0.5762, 0.2698, 0.1173], ["O", 0.4818, 0.6751, 0.1128], ["O", 0.6858, 0.3944, 0.2131], ["O", 0.6562, 0.2358, 0.6673], ["O", 0.3855, 0.3364, 0.7706], ["O", 0.4006, 0.3347, 0.5036], ["Mg", 0.3451, 0.2715, 0.189], ["Zr", 0.6378, 0.7523, 0.1955], ["O", 0.4528, 0.4064, 0.1377], ["O", 0.7191, 0.592, 0.0421], ["O", 0.8392, 0.509, 0.4921], ["Zr", 0.7314, 0.805, 0.6925], ["Zr", 0.8335, 0.592, 0.8923], ["Mg", 0.059, 0.4278, 0.6886], ["Zr", 0.7827, 0.3725, 0.5875], ["O", 0.0803, 0.5939, 0.6266], ["Zr", 0.1591, 0.639, 0.4658], ["O", 0.16, 0.1233, 0.5523], ["O", 0.1921, 0.9926, 0.0342], ["O", 0.1179, 0.008, 0.3362], ["O", 0.0223, 0.5339, 0.8392], ["Mg", 0.3707, 0.4587, 0.6336], ["Mg", 0.7798, 0.9741, 0.4406], ["O", 0.7914, 0.9281, 0.8238], ["Mg", 0.9596, 0.2321, 0.8428], ["O", 0.5955, 0.0487, 0.853], ["O", 0.1432, 0.4953, 0.3716], ["Zr", 0.184, 0.9037, 0.1974], ["O", 0.2102, 0.2642, 0.3045], ["O", 0.1321, 0.2961, 0.8206], ["O", 0.0366, 0.2436, 0.0182], ["O", 0.2242, 0.7778, 0.3526], ["O", 0.9154, 0.3222, 0.2421], ["Zr", 0.0603, 0.7037, 0.7635], ["O", 0.248, 0.4997, 0.9771], ["Mg", 0.998, 0.1211, 0.4313], ["Mg", 0.881, 0.9323, 0.2113], ["Mg", 0.5562, 0.5209, 0.0517], ["Zr", 0.0895, 0.4227, 0.9668], ["O", 0.9413, 0.0999, 0.7304], ["O", 0.2005, 0.3718, 0.6045], ["Mg", 0.9254, 0.8868, 0.9379], ["Zr", 0.3404, 0.673, 0.9767], ["O", 0.041, 0.494, 0.1267], ["Mg", 0.3628, 0.7001, 0.2527], ["O", 0.953, 0.7135, 0.9678], ["Mg", 0.0804, 0.3811, 0.2584], ["O", 0.8737, 0.7047, 0.7393], ["O", 0.054, 0.8852, 0.8179], ["O", 0.1492, 0.8315, 0.6066], ["Mg", 0.9225, 0.1698, 0.1312], ["Zr", 0.509, 0.0296, 0.281], ["O", 0.8737, 0.6238, 0.2302], ["Mg", 0.573, 0.5704, 0.7753], ["O", 0.3902, 0.8668, 0.947], ["O", 0.241, 0.7285, 0.8231], ["Zr", 0.8229, 0.6624, 0.4054], ["O", 0.3274, 0.2156, 0.0185], ["O", 0.5744, 0.3185, 0.9426], ["O", 0.4246, 0.0568, 0.4459], ["O", 0.3345, 0.0272, 0.2244], ["Zr", 0.2639, 0.2231, 0.691], ["O", 0.9901, 0.7206, 0.4352], ["O", 0.8646, 0.2434, 0.4818], ["O", 0.6823, 0.9699, 0.6059], ["Mg", 0.2469, 0.3728, 0.4361], ["Mg", 0.5604, 0.8687, 0.9112], ["Mg", 0.0299, 0.6758, 0.1322], ["O", 0.6696, 0.8744, 0.0561], ["O", 0.4618, 0.5553, 0.905], ["O", 0.5328, 0.536, 0.6124], ["Zr", 0.5239, 0.2146, 0.4987], ["O", 0.7262, 0.4914, 0.7795], ["O", 0.7388, 0.1856, 0.1361], ["O", 0.4347, 0.1324, 0.6591], ["O", 0.7659, 0.8434, 0.31], ["Zr", 0.7062, 0.0566, 0.0104]]}, "structure_after_r2scan": {"lattice_angstrom": [[11.123, -0.013, 0.014], [-0.013, 11.132, 0.175], [0.014, 0.175, 11.12]], "sites_fractional": [["O", 0.8789, 0.0859, 0.3033], ["O", 0.6433, 0.7223, 0.8234], ["Zr", 0.5168, 0.6646, 0.4882], ["Mg", 0.3759, 0.0406, 0.0462], ["Mg", 0.3111, 0.7615, 0.6621], ["O", 0.5389, 0.072, 0.1065], ["O", 0.6466, 0.6191, 0.3345], ["Mg", 0.4902, 0.9736, 0.603], ["Mg", 0.0744, 0.8733, 0.4469], ["O", 0.7917, 0.1827, 0.8881], ["Mg", 0.1767, 0.1578, 0.9544], ["O", 0.3213, 0.6235, 0.5654], ["O", 0.6457, 0.3391, 0.4403], ["Mg", 0.254, 0.0975, 0.3831], ["Mg", 0.5387, 0.4465, 0.3103], ["Mg", 0.3906, 0.3792, 0.9459], ["Zr", 0.0741, 0.001, 0.6701], ["O", 0.9467, 0.9694, 0.5292], ["Mg", 0.226, 0.9074, 0.885], ["O", 0.86, 0.4313, 0.9748], ["O", 0.487, 0.2207, 0.2921], ["O", 0.7032, 0.7332, 0.529], ["Zr", 0.8349, 0.4742, 0.1511], ["Mg", 0.5201, 0.2126, 0.7985], ["O", 0.8795, 0.0148, 0.0549], ["O", 0.4219, 0.5738, 0.3635], ["O", 0.9043, 0.3435, 0.7092], ["Mg", 0.7322, 0.3458, 0.8823], ["O", 0.0202, 0.8426, 0.1661], ["O", 0.5113, 0.8323, 0.2933], ["O", 0.4756, 0.8036, 0.6156], ["O", 0.6518, 0.0908, 0.3904], ["Zr", 0.7592, 0.0859, 0.7337], ["O", 0.2354, 0.7269, 0.1187], ["O", 0.2095, 0.0712, 0.7891], ["Zr", 0.7584, 0.2395, 0.3236], ["Mg", 0.5721, 0.269, 0.1196], ["O", 0.4844, 0.6767, 0.113], ["O", 0.6825, 0.3952, 0.2107], ["O", 0.6535, 0.2342, 0.6655], ["O", 0.3861, 0.3379, 0.767], ["O", 0.3969, 0.3295, 0.5024], ["Mg", 0.3419, 0.2712, 0.1888], ["Zr", 0.6445, 0.7473, 0.1937], ["O", 0.4502, 0.4067, 0.1388], ["O", 0.7151, 0.5998, 0.0478], ["O", 0.8439, 0.5074, 0.4896], ["Zr", 0.7291, 0.8066, 0.6899], ["Zr", 0.8195, 0.6015, 0.8877], ["Mg", 0.0573, 0.4328, 0.6856], ["Zr", 0.7792, 0.3715, 0.5868], ["O", 0.0862, 0.6013, 0.6266], ["Zr", 0.1641, 0.6365, 0.4629], ["O", 0.1595, 0.1265, 0.5484], ["O", 0.1984, 0.993, 0.0328], ["O", 0.1127, 0.0039, 0.3333], ["O", 0.0171, 0.5343, 0.8347], ["Mg", 0.373, 0.4596, 0.6253], ["Mg", 0.7798, 0.9738, 0.4402], ["O", 0.7922, 0.9245, 0.8218], ["Mg", 0.9605, 0.2314, 0.8393], ["O", 0.5966, 0.0464, 0.8543], ["O", 0.1452, 0.4968, 0.3665], ["Zr", 0.183, 0.9007, 0.1978], ["O", 0.2054, 0.2625, 0.3025], ["O", 0.1325, 0.2997, 0.8179], ["O", 0.0349, 0.245, 0.017], ["O", 0.2288, 0.7791, 0.3523], ["O", 0.9128, 0.3237, 0.2427], ["Zr", 0.0586, 0.7058, 0.7655], ["O", 0.2448, 0.4976, 0.9771], ["Mg", 0.9957, 0.1222, 0.4325], ["Mg", 0.887, 0.9348, 0.2147], ["Mg", 0.5548, 0.5224, 0.0541], ["Zr", 0.085, 0.4247, 0.964], ["O", 0.9416, 0.1004, 0.7312], ["O", 0.1991, 0.3783, 0.5996], ["Mg", 0.9261, 0.8882, 0.9443], ["Zr", 0.3401, 0.6715, 0.9783], ["O", 0.037, 0.4956, 0.1236], ["Mg", 0.3676, 0.7019, 0.2523], ["O", 0.9497, 0.7099, 0.9615], ["Mg", 0.0778, 0.3836, 0.2573], ["O", 0.8749, 0.7096, 0.7298], ["O", 0.0555, 0.8866, 0.8226], ["O", 0.1547, 0.839, 0.6101], ["Mg", 0.9192, 0.1736, 0.1313], ["Zr", 0.5067, 0.0219, 0.2868], ["O", 0.8708, 0.6294, 0.2283], ["Mg", 0.571, 0.5666, 0.7716], ["O", 0.3942, 0.8619, 0.943], ["O", 0.2401, 0.7278, 0.8262], ["Zr", 0.8273, 0.6647, 0.4059], ["O", 0.3279, 0.2161, 0.0193], ["O", 0.5722, 0.3136, 0.9423], ["O", 0.4218, 0.0482, 0.4511], ["O", 0.3332, 0.0219, 0.2276], ["Zr", 0.264, 0.227, 0.6873], ["O", 0.9968, 0.7217, 0.4291], ["O", 0.8593, 0.2404, 0.4833], ["O", 0.6801, 0.9738, 0.6071], ["Mg", 0.2446, 0.3689, 0.4319], ["Mg", 0.5668, 0.8612, 0.9137], ["Mg", 0.0284, 0.6757, 0.1277], ["O", 0.6724, 0.8739, 0.0573], ["O", 0.4617, 0.5557, 0.9049], ["O", 0.5385, 0.5333, 0.6063], ["Zr", 0.5214, 0.2097, 0.4978], ["O", 0.7257, 0.4891, 0.7765], ["O", 0.736, 0.1878, 0.1371], ["O", 0.433, 0.1313, 0.6611], ["O", 0.768, 0.8436, 0.3093], ["Zr", 0.7038, 0.0596, 0.0134]]}, "run_times": ["r²SCAN and HSE06 on the channel's crystal in our DFT code (8 atoms): 55 s on 16 vCPUs (Intel Xeon).", "melt, quench and vibrations of the glass with PET-MAD, 6 runs (113 atoms): 1,947 to 2,046 s each on 4 vCPUs (AMD EPYC).", "r²SCAN relaxation of the glass in our DFT code, 6 runs (113 atoms): 136 to 338 s each on 16 vCPUs (AMD EPYC, Intel Xeon).", "levels of the glass in our DFT code, once with HSE06 and twice with dielectric-dependent PBE0, 6 runs (113 atoms): 216 to 600 s each on 16 vCPUs (AMD EPYC, Intel Xeon).", "melt and quench of the insulator on the channel with PET-MAD, 10 runs (248 atoms): 419 to 1,731 s each on 16 vCPUs (AMD EPYC, Intel Xeon).", "r²SCAN relaxation of the stack in our DFT code, 10 runs (248 atoms): 406 to 639 s each on 16 vCPUs (Intel Xeon)."]}